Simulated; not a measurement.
{"formula": "BiSiF7", "space_group": "P2_1", "property": "Pockels effect", "method": {"name": "r²SCAN perturbation theory for χ⁽²⁾, the Raman tensors, the Born charges and the vibrations at Γ, in a clamped cell at 0 K and at low optical frequency", "program": "The DFT code, with our own scripts for combining those by Veithen, Gonze and Ghosez's formula", "known_error": "In our tests on ten bulk crystals with gaps over 1.5 eV in r²SCAN, a main entry was typically 16% from the measured one and 0.6 to 1.3 times it, but three or four times off against films of AlN and GaN, and other entries were rougher."}, "notes": ["r is in Voigt's notation, with x along a, y along b and z normal to both. Symmetry gives the entries that aren't listed, and all change sign in the inverted crystal.", "Each largest value is over all polarisations of the light and directions of the field. The field's sense, which isn't given, is the one that makes r positive, and its parts' signs follow that.", "A field E changes the refractive index n by −n³rE/2.", "The electrons' and the ions' parts are given for the six largest entries only.", "If spin–orbit coupling, which this response leaves out, makes the real gap narrower than r²SCAN's is without it, the electrons' response is probably larger.", "Where a cation has a lone pair, as Pb, Bi and Sn can, r²SCAN can greatly overstate the polar distortion, as it did in PbTiO₃ and Sn₂P₂S₆.", "The tests that give the known error had no compound of Bi.", "The remaining notes are on the crystal's structure and ground state.", "Without spin–orbit coupling, the gap in r²SCAN of a compound of Pb, Bi or Po can be far wider than the real one, as it is in PbTe and Bi₂Te₃.", "With spin–orbit coupling a gap in r²SCAN is usually too narrow, so it needn't be nearer the real one than the gap without."], "structure": {"cell": {"a": 5.915, "b": 5.185, "c": 7.864, "beta": 100.4}, "sites": [["Bi", "2a", 0.1689, 0, 0.1841], ["Si", "2a", 0.2996, 0.0233, 0.7174], ["F", "2a", 0.0681, 0.8357, 0.7176], ["F", "2a", 0.1031, 0.6301, 0.0387], ["F", "2a", 0.127, 0.2921, 0.7105], ["F", "2a", 0.2535, 0.0156, 0.5013], ["F", "2a", 0.3488, 0.0452, 0.9386], ["F", "2a", 0.4739, 0.7227, 0.2852], ["F", "2a", 0.4752, 0.7674, 0.732]], "relaxed_in": "r²SCAN", "starting_structure": "a guess, made by putting other elements into another crystal's structure, and relaxing or resizing it with learned potentials"}, "values": {"largest_r_pm_per_V": 2.11, "largest_n3r_pm_per_V": 7.92, "largest_n3r_over_the_permittivity_along_the_field_pm_per_V": 0.72, "of_the_largest_r": {"light_polarised": "at θ = 81° from z and φ = 52° from x", "field": "at θ = 75° from z and φ = 63° from x", "electrons_part_pm_per_V": 0.03, "ions_part_pm_per_V": 2.08, "clamped_permittivity_along_the_field": 11.0, "vibrations_that_give_most": [{"frequency_cm-1": 229, "part_pm_per_V": 0.74, "kinetic_energy": "82% on F and 17% on Bi"}, {"frequency_cm-1": 111, "part_pm_per_V": 0.5, "kinetic_energy": "53% on F and 40% on Bi"}]}, "r_pm_per_V": {"r22": -1.93, "r12": -1.61, "r61": -1.02, "r43": -1.01, "r32": -0.52, "r63": -0.31, "r52": -0.21, "r41": 0.16}, "electrons_parts_pm_per_V": {"r22": 0.22, "r12": -0.15, "r61": -0.16, "r43": -0.04, "r32": -0.04, "r63": -0.05}, "ions_parts_pm_per_V": {"r22": -2.15, "r12": -1.46, "r61": -0.87, "r43": -0.97, "r32": -0.48, "r63": -0.26}, "refractive_indices_for_light_polarised": {"at θ = 51° from z and φ = 180° from x": 1.549, "along b": 1.551, "at θ = 39° from z and φ = 0° from x": 1.565}}, "ground_state": {"method": "r²SCAN", "program": "dft", "energy_above_hull_meV_per_atom": 0, "magnetic_order": "none"}, "notes_on_the_results": {"notes": ["The electrons' response keeps r²SCAN's own gap, which is about 6.3 eV on its k-mesh, though a mesh can miss the band edges. The cell is clamped, as above its acoustic resonances, so the part that a piezoelectric strain adds is left out.", "The product n³r is largest for about the same light and field as r.", "The ratio of n³r to the clamped permittivity along the field is largest for about the same light and field as r."]}, "run_times": {"this_property": ["r²SCAN DFPT Raman tensors and χ⁽²⁾ with their ground state (18 atoms, 18 k-points, 48-point k-mesh for the density and further k-points of its own for the field's response): 62 s on 16 vCPUs (AMD EPYC).", "r²SCAN DFPT Γ-point phonons, permittivity and Born charges with their ground state (18 atoms, 48 k-points, further k-points of its own for the field's response): 45 s on 16 vCPUs (AMD EPYC).", "Together these used 29 vCPU-minutes."]}}